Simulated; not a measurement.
{"step": "Rh(CH2CHCH2)3* → Rh(CH2CHCH2)2(CH2CHCH)* + H*", "face": "Rh(100)", "about": "Part of a network of reactions for the thermal atomic layer deposition of Rh on itself. The slab was cut from the crystal at rev-vdW-DF2's lattice (a = 3.811 Å), and is 7.6 Å thick, with its lowest 60% of atoms held. In rev-vdW-DF2 its surface energy is 14% above that of the lowest face that was tried, (111). In rev-vdW-DF2's tests of this slab with Cl, CO and an adatom, a finer k-mesh than the energies' moved an energy of adsorption by up to 0.01 eV (0.6%), a wider cell (where the site was the same) by 0.007 eV (0.4%), and more held layers by 0.02 eV (1.1%), where the percentages are of those energies' mean size.", "method": "Plane-wave PAW DFT in our DFT code. rev-vdW-DF2 made the structures and vibrations, from starts that learned potentials proposed, and r²SCAN+rVV10, optB88-vdW and RPBE are single points on those structures. optB88-vdW is close kin to rev-vdW-DF2, so their agreement shows little, and RPBE has no dispersion, so it binds large fragments too weakly. A star marks what is adsorbed. Each fragment is alone in its cell on a clean face, where a film that grows is crowded and rough. Energies are electronic, with no zero-point energy unless they say so. The slab is Rh125, with its lowest 75 atoms held, in a cell of 1.82 nm² by 25 Å, with a dipole correction. Its k-mesh is 2×2 shifted for structures and 3×3 shifted for energies, which are extrapolated from a Gaussian smearing of 0.2 eV. Each energy had a search for lower electronic states. rev-vdW-DF2's also tested for a magnet, and the other methods have spin only where it found one. Wavenumbers are with the slab held still, so by the reduced mass the stretch of a bond to one of its atoms is too low, by up to about half where that atom is much the lighter. Reactants and products are each at their lowest found, and apart, from runs that aren't among those timed here. For a metal complex that any cycle doses, a whole silane, H2, O2, O3 and N2O, that is only among the forms in which it lands from the gas. Free molecules and solids were relaxed in rev-vdW-DF2 too, in cells and meshes of their own, and each method has one cutoff for them and the slab. Atoms count as bonded within 1.22 times the sum of their covalent radii plus 0.1 Å, and hollows of different stacking aren't told apart.", "search": "The learned potential PET-MAD began 18 scans and 40 guesses with the bonds half made, and refined the lowest, which it also tried at 24 other places. Another learned potential climbed from 32 copies of the lowest tops. A second search began from a low pose of Rh(CH2CHCH2)3* that DFT had relaxed, and DFT also tried pulling that apart. DFT tried 7 of the lowest paths, and a lower one may exist. Moves between sites and conformers are taken to be faster than the step. One calculator jumped between all these structures, which is the likely cause of any warning on its trajectory's energy.", "known_errors": ["Against 15 barriers of small molecules on Ru, Rh, Ir and NiAl, derived from measurements (three are those of functionals that match molecular beams, one of them RPBE), the mean absolute error was 0.41 eV (46% of the mean size) in rev-vdW-DF2, 0.50 (55%) in r²SCAN+rVV10, 0.35 (39%) in optB88-vdW and 0.16 (18%) in RPBE. On average rev-vdW-DF2 put the 7 from the gas 0.56 eV (77%) too low, the 5 splittings on the surface 0.29 eV (31%) too low and the 3 recombinations 0.28 eV (22%) too high. In rev-vdW-DF2, 29 differences between them of over 0.2 eV (0.87 on average) were 58% off, and 86% had the right sign. So rev-vdW-DF2 missed our pass mark (0.2 eV and 25%, with differences under 50% off and 85% right in sign). RPBE met it. Trends between faces are barely tested. No measured case had a halogen, a precursor or a large ligand, or was on Mo or a silicide.", "In all 26 whole reactions that were checked against tabulated enthalpies (of metal halides, carbonyls and RuO₄), all four methods put the way from the gaseous precursor to the film too far uphill, by a mean 1.6 to 1.9 eV a molecule (47% to 57% of the mean size). Their spread doesn't show this error, and how it's shared among the steps is unknown.", "A random 162 steps were searched again on PET-MAD alone, about three times as hard and from another seed. In rev-vdW-DF2 its top was over 0.1 eV lower (about 14% of a typical barrier) in 24, and that much higher in 11. Only 10 of the lower ones were converged saddles that lead to the products, and those were at most 0.5 eV lower.", "As a test of the program alone, VASP made r²SCAN+rVV10 single points on the same structures for 1099 steps of smaller fragments without spin. Its barriers differed from our DFT code's by a mean 0.004 eV (0.6% of their mean size), and by at most 0.03."], "outcome": "The top is a saddle that was converged on DFT's forces, with a negative curvature along its mode. DFT relaxations from its two sides gave the structures before and after it. Those could stop at 0.05 eV/Å, so either may be a shelf and no true minimum.", "top_above_the_reactants_eV": {"rev-vdW-DF2": 0.24, "r²SCAN+rVV10": 0.24, "optB88-vdW": 0.27, "RPBE": 0.27, "range": "0.03 eV, 12% of their mean size (0.03 eV without RPBE)"}, "top_above_the_free_molecule_eV": {"rev-vdW-DF2": -3.97, "r²SCAN+rVV10": -4.7, "optB88-vdW": -3.82, "RPBE": -1.22, "range": "3.48 eV, 102% of their mean size (0.88 eV without RPBE)", "signs": "agree"}, "reaction_energy_eV": {"rev-vdW-DF2": -0.49, "r²SCAN+rVV10": -0.62, "optB88-vdW": -0.44, "RPBE": -0.33, "range": "0.29 eV, 62% of their mean size (0.18 eV without RPBE)", "signs": "agree"}, "rates": {"about": "By transition-state theory, at kT/h over the highest in free energy of the top and the two sides, with no tunnelling, diffusion or count of equivalent paths. Where two fragments meet, a constant is per site, and is to be multiplied by both coverages. The adsorbate's atoms vibrate harmonically on a rigid slab, with imaginary modes and those under 50 cm⁻¹ raised to that, which understates the entropy of what is loosely bound.", "°C": [200, 300, 400], "forward": {"rev-vdW-DF2_zero_point_change_to_the_top_eV": -0.12, "rev-vdW-DF2_prefactor_over_the_top_at_300_°C_per_s": "7.9e+12", "log10_rate_constant_per_s": {"rev-vdW-DF2": [11.5, 11.8, 12.0], "r²SCAN+rVV10": [11.5, 11.8, 12.1], "optB88-vdW": [11.2, 11.6, 11.8], "RPBE": [11.2, 11.6, 11.8], "range": [0.3, 0.2, 0.3], "range_without_RPBE": [0.3, 0.2, 0.3]}}, "backward": {"rev-vdW-DF2_zero_point_change_to_the_top_eV": 0.03, "rev-vdW-DF2_prefactor_over_the_top_at_300_°C_per_s": "1.1e+13", "log10_rate_constant_per_s": {"rev-vdW-DF2": [4.9, 6.3, 7.4], "r²SCAN+rVV10": [3.6, 5.2, 6.4], "optB88-vdW": [5.1, 6.6, 7.5], "RPBE": [6.3, 7.5, 8.4], "range": [2.7, 2.3, 2.0], "range_without_RPBE": [1.5, 1.4, 1.1]}}, "from_the_gas": {"about": "Of an ideal gas that is trapped at every collision, and then either leaves or takes this step, on 15 sites a nm².", "collisions_per_site_and_s_at_10_Pa": [5400.0, 4900.0, 4500.0], "log10_chance_per_collision": {"rev-vdW-DF2": [0.0, 0.0, 0.0], "r²SCAN+rVV10": [0.0, 0.0, 0.0], "optB88-vdW": [0.0, 0.0, 0.0], "RPBE": [0.0, 0.0, 0.0], "range": [0.0, 0.0, 0.0], "range_without_RPBE": [0.0, 0.0, 0.0]}}}, "in_rev-vdW-DF2": {"apart": {"Rh(CH2CHCH2)3*": "Rh to 4 Rh; C to 2 Rh; H to 1 Rh; C to 1 Rh (×5)", "Rh(CH2CHCH2)2(CH2CHCH)*": "Rh to 4 Rh; C to 1 Rh (×7); C to 2 Rh", "H*": "H to 2 Rh"}, "along_the_path": {"before": {"eV_against_the_top_on_the_structures_mesh": -0.24, "parting_C7–H9_Å": 1.16, "bonded": "Rh to 4 Rh; C to 2 Rh; H to 1 Rh; C to 1 Rh (×5)"}, "top": {"eV_against_the_top_on_the_structures_mesh": 0.0, "parting_C7–H9_Å": 1.59, "bonded": "Rh to 4 Rh; C to 2 Rh; H to 1 Rh; C to 1 Rh (×5)"}, "after": {"eV_against_the_top_on_the_structures_mesh": -0.55, "parting_C7–H9_Å": 2.77, "bonded": "Rh to 4 Rh; C to 2 Rh; H to 2 Rh; C to 1 Rh (×5)"}}, "at_the_top": {"bonds_to_the_slab_Å": {"Rh1–Rh(s)": [2.57, 2.63, 2.66, 2.68], "C7–Rh(s)": [2.08, 2.08], "H9–Rh(s)": [1.62], "C10–Rh(s)": [2.09], "C13–Rh(s)": [2.27], "C18–Rh(s)": [2.13], "C21–Rh(s)": [2.15], "C23–Rh(s)": [2.13]}, "own_bonds_Å": {"Rh1–C2": 2.18, "Rh1–C5": 2.23, "C2–C5": 1.41, "C5–C7": 1.47, "C10–C13": 1.46, "Rh1–C15": 2.15, "C13–C15": 1.45, "C18–C21": 1.46, "C21–C23": 1.48, "Rh1–H25": 1.98}, "bader_charge_e": -0.37, "bader_charges_e": {"Rh1": 0.23, "C2": -0.09, "C5": -0.07, "C7": -0.2, "C10": -0.11, "C13": -0.08, "C15": -0.09, "C18": -0.12, "C21": -0.08, "C23": -0.13}, "work_function_eV": {"clean": 5.37, "with_it": 4.55}, "d_band_centre_of_the_bonded_atoms_when_clean_eV": -1.69, "largest_move_of_a_slab_atom_Å": 0.19, "wavenumbers_cm-1": "775i 58 78 94 101 116 124 133 156 166 175 197 273 292 339 352 360 364 384 410 421 439 490 507 528 605 615 617 668 678 725 758 855 865 895 897 899 913 926 930 944 970 988 1000 1065 1088 1120 1147 1161 1164 1174 1198 1290 1316 1322 1350 1384 1389 1403 1454 1873 2521 2902 2921 2930 2938 2950 2957 2961 2988 3000 3015 3022 3050 3099", "structure_Å": "Rh1 0.00 0.00 1.86; C2 -1.28 -0.31 3.59; H3 -1.15 0.52 4.29; H4 -1.12 -1.30 4.01; C5 -2.14 -0.16 2.48; H6 -2.62 0.81 2.29; C7 -2.63 -1.32 1.72; H8 -2.55 -2.27 2.28; H9 -4.20 -1.16 1.76; C10 3.78 -1.46 2.08; H11 4.47 -2.28 2.35; H12 4.09 -0.51 2.52; C13 2.37 -1.78 2.22; H14 2.13 -2.86 2.21; C15 1.49 -0.98 3.06; H16 1.99 -0.15 3.57; H17 0.90 -1.60 3.75; C18 -0.57 3.94 2.07; H19 -1.21 3.14 2.45; H20 -0.82 4.92 2.49; C21 0.86 3.63 2.04; H22 1.54 4.40 2.47; C23 1.33 2.24 2.13; H24 2.35 2.13 2.53; H25 0.62 1.64 2.78; Rh(s) -1.31 -1.37 0.11; Rh(s) -1.27 1.42 -0.02; Rh(s) 1.49 -1.36 0.17; Rh(s) 1.45 1.45 0.15; Rh(s) -4.00 -1.29 0.16; Rh(s) 4.13 -1.31 0.02; Rh(s) -1.24 4.09 0.05; Rh(s) 1.42 4.08 0.02"}}, "notes": ["Whatever has over nine atoms other than H is in a wider cell than the rest. Each energy is taken against its own cell's clean slab."], "doubts": ["Some of these results are doubtful; see the notes after them."], "notes_on_the_results": {"doubts": ["Rh(CH2CHCH2)3* is 0.22 eV higher in rev-vdW-DF2 in the lowest pose found with no bond past the usual limit.", "Rh(CH2CHCH2)2(CH2CHCH)* is 0.24 eV higher in rev-vdW-DF2 in the lowest pose found with no bond past the usual limit.", "On PET-MAD the molecule broke as it landed in 29 of 112 tries, so it probably also has a faster way to split than this one."]}, "run_times": ["a search for a fragment's poses with the learned potential PET-MAD (150 atoms): 2,967 s on 16 vCPUs (Intel Xeon).", "a search for a step's saddles with the learned potential PET-MAD, 2 runs (150 atoms): 1,676 to 2,637 s each on 16 vCPUs (AMD EPYC).", "rev-vdW-DF2 search for a saddle and its ends in our DFT code, with the learned potential PET-MAD choosing the steps, 4 runs (150 atoms): 1,588 to 2,310 s each on 16 vCPUs (AMD EPYC, Intel Xeon).", "rev-vdW-DF2 relaxation of a slab in our DFT code (125 atoms): 209 s on 16 vCPUs (Intel Xeon).", "a run of our DFT code that needed more memory, 2 runs (125 to 150 atoms): 370 to 912 s each on 16 vCPUs (AMD EPYC, Intel Xeon).", "rev-vdW-DF2 single point on a slab in our DFT code, with a search for lower electronic states, 2 runs (125 to 150 atoms): 616 to 1,073 s each on 32 vCPUs (AMD EPYC, Intel Xeon).", "r²SCAN+rVV10 single point on a slab in our DFT code, with a search for lower electronic states, 2 runs (125 to 150 atoms): 531 to 561 s each on 16 vCPUs (AMD EPYC, Intel Xeon).", "optB88-vdW single point on a slab in our DFT code, with a search for lower electronic states, 2 runs (125 to 150 atoms): 151 to 400 s each on 16 vCPUs (AMD EPYC, Intel Xeon).", "RPBE single point on a slab in our DFT code, with a search for lower electronic states, 2 runs (125 to 150 atoms): 140 to 285 s each on 16 vCPUs (AMD EPYC, Intel Xeon).", "rev-vdW-DF2 single point on a slab in our DFT code, with a search for lower electronic states (125 atoms): 210 s on 16 vCPUs (Intel Xeon).", "searches for saddles and their ends with a learned potential, and not DFT (150 atoms): 22 s on one shared H100.", "rev-vdW-DF2 force constants of an adsorbate by finite differences in our DFT code, 5 runs (150 atoms): 1,343 to 5,099 s each on 16 vCPUs (AMD EPYC, Intel Xeon)."]}